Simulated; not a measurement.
{"formula": "Co2TiAl", "space_group": "Fm-3m", "property": "relaxed structure and ground state", "method": {"name": "vdW-DF2", "program": "VASP 6.6.1", "in_general": "The crystal is relaxed with density functional theory in VASP, a plane-wave PAW code, using vdW-DF2, a nonlocal van der Waals functional, with spin. DFT starts from a learned potential's guess (PET-MAD or PET-OMat) where that lies near the starting structure, and from the starting structure too where the guess goes far. A few collinear magnetic orders are tried wherever a moment survives, and the relaxation keeps the starting symmetry unless such an order lowers it. All this is at 0 K, for perfectly ordered crystals, without zero-point energy, spin–orbit coupling or a Hubbard U. VASP gives the energies, forces and stresses, and our own optimiser moves the atoms and the cell, with the stress corrected for the finite cutoff.", "caveats": ["This functional's exchange is a GGA's, which makes a magnetic insulator's gap far too narrow, or closes it. In our test rev-vdW-DF2 gave NiCl₂ 1.0 eV, where HSE06 gave 4.2."]}, "notes": ["This functional's exchange is a GGA's, which makes a magnetic insulator's gap far too narrow, or closes it. In our test rev-vdW-DF2 gave NiCl₂ 1.0 eV, where HSE06 gave 4.2."], "structure": {"cell": {"a": 5.924}, "sites": [["Co", "8c", 0.25, 0.25, 0.25], ["Ti", "4a", 0, 0, 0], ["Al", "4b", 0.5, 0.5, 0.5]], "relaxed_in": "vdW-DF2", "starting_structure": "a calculated one from the Materials Project", "before_relaxation": {"space_group": "Fm-3m", "cell": {"a": 5.799}, "sites": [["Co", "8c", 0.25, 0.25, 0.25], ["Ti", "4a", 0, 0, 0], ["Al", "4b", 0.5, 0.5, 0.5]]}}, "values": {"volume_Å3_per_atom": 13.0, "density_g_per_cm3": 6.16, "formation_energy_eV_per_atom": -0.629, "band_gap_eV": 0.0, "magnetic_order": "ferromagnetic", "net_spin_moment_μB_per_formula_unit": 1.0, "largest_atomic_spin_moment_μB": 0.64}, "notes_on_the_results": {"notes": ["Relaxed Co₂TiAl: space group Fm-3m, 4 atoms in the primitive cell, 13.00 Å³ per atom, 6.16 g/cm³", "Neighbours: Co has 4 Ti at 2.57 Å, 4 Al at 2.57 Å and 6 Co at 2.96 Å. Ti has 8 Co at 2.57 Å and 6 Al at 2.96 Å. Al has 8 Co at 2.57 Å and 6 Ti at 2.96 Å.", "Formation energy: −0.629 eV per atom, from ferromagnetic hcp Co (space group P6_3/mmc), hcp Ti (space group P6_3/mmc) and fcc Al (space group Fm-3m).", "Magnetism: ferromagnetic, with a net moment of 1.00 μB per formula unit (μ₀M = 0.224 T). The moments within atomic spheres, whose radii are about 0.4 of each atom's shortest bond and so grow with it, are Co 0.64, Ti −0.12 μB.", "This is the lowest state found from eight collinear starts. On the structure relaxed from parallel spins, rougher runs with fewer k-points give the states these energies in meV per Co, by the share of Co–Co pairs that are opposed: parallel, 0; 1/3 at 2.96 Å, +8.4; 1/6 at 2.96 Å, +17.1; 2/3 at 2.96 Å (0.4 μB on Co), +32. With each relaxed and with the full k-points, the best other state lies 10.6 meV per Co higher. The list leaves out the state without moments, which lies at +43.", "Band gap (vdW-DF2): none, so it is a metal. The density of states at the Fermi level, averaged over about 0.1 eV, is 0.38 per eV per atom. Its spin polarisation is 100%, in favour of the majority spin. It is a half-metal: the minority spin has a gap of 0.46 eV, with the Fermi level 0.23 eV above the gap's lower edge."]}, "run_times": {"this_calculation": ["VASP, vdW-DF2 single point, 10 runs: from 20 s (4 atoms, 432 k-points, light settings) to 4.5 min (8 atoms, 1,372 k-points, spin-polarised) on 16 vCPUs, summing to 14 min.", "VASP, vdW-DF2 single point (16 atoms, 128 k-points, spin-polarised, light settings): 4.0 min on 32 vCPUs (Intel Xeon).", "The learned potential PET-OMat, finite-difference Hessian to precondition DFT's relaxation, 4 runs: from 7 s (4 atoms) to 10 s (8 atoms) on 4 vCPUs (Intel Xeon), summing to 34 s.", "VASP, vdW-DF2 relaxation, 5 runs (spin-polarised): from 85 s (4 atoms, 7×7×7 k-mesh, 2 steps) to 17 min (8 atoms, 1,372 k-points, 3 steps) on 16 vCPUs, summing to 33 min.", "VASP, vdW-DF2 single point with band energies (4 atoms, 14×14×14 k-mesh, bands at 89 k-points, spin-polarised): 96 s on 16 vCPUs (Intel Xeon).", "Together these used 15 vCPU-hours."]}}